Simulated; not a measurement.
{"property": "hyperfine couplings of a paramagnetic defect, as ESR and ENDOR would see them", "host": "β-Si₃N₄", "formula": "Si3N4", "defect": "Al on a site of Si next to a vacancy of N", "symbol": "Al_Si–v_N", "charge": 1, "spin_S": "1/2", "lies_on": "site 1 of N's 2 kinds (3 Si at a mean 1.73 Å in the crystal)", "method": "Every coupling is calculated by DFT, and not measured, in the plane-wave PAW program VASP 6.6.1 (a patched build), with the tensors as in Szász, Hornos, Marsman and Gali (Phys. Rev. B 88, 075202). Each is under its method's name: the screened hybrid HSE06; DD-PBE0, an unscreened hybrid with a share of 1/ε∞ = 0.248 of exact exchange (with ε∞ from r²SCAN in our DFT code); the meta-GGA r²SCAN; or the GGA PBEsol. With less exact exchange a trapped carrier tends to spread further. The cell has 168 sites, on r²SCAN's lattice from our DFT code, with the Γ point alone, a cutoff of 400 eV and the PAW files Al_GW, N and Si_GW. The starting structure and the spin came from an earlier search over sites, shapes and spins, in r²SCAN and HSE06 in our DFT code. HSE06 relaxed it at that spin, aiming at forces under 0.05 eV/Å. Each method was then made self-consistent at that one structure and spin, from HSE06's orbitals. The contact term includes VASP's perturbative term for the core's polarisation at N, which VASP finds with a GGA's potential in every method. It leaves out the frozen core's polarisation at Al and Si. The calculation is scalar-relativistic, with no spin–orbit coupling, and so has no g shift and no orbital term. It has no vibrations either. Nuclear spins, moments and abundances are from EasySpin's table, after Stone (IAEA INDC(NDS)-0658 and 0650).", "lab_check": "For nuclei other than transition-metal guests' own, the method passed its check against 73 measured couplings of 45 centres: HSE06's median error in a coupling's size was 7%, with 65 within 30%. DD-PBE0's was 7%, r²SCAN's 10% and PBEsol's 19%. HSE06's median error in 16 measured quadrupole couplings' sizes was 8%, and 58 of 71 centres had the point group of their source's model. Signs weren't checked, and many of the measured values were read from abstracts or from others' tables. Another 8 measured centres have no finished calculation.", "known_error": "In tests in HSE06 on a few centres, the largest coupling of the atom with the most spin changed by up to 7% in a cell twice as large (5 centres, in SiC, AlN, Si₃N₄ and HfO₂), by up to 3% with a higher cutoff and finer grids (9 centres), and by under 1% when relaxed further (10). In the first two of those tests, weaker couplings changed by up to 11% and 6%. All of those were at the Γ point. For five more centres in smaller cells of InGaZnO₄, In₂O₃ and ZnO, three of them at a mean-value point, the higher cutoff and finer grids changed none by over 4%. In narrower gaps the spin reaches further, and the errors are larger: for Se⁺ in Si, in PBEsol, 512 sites on a mesh changed the nearest Si's coupling by about 20%, and a weaker one by over a factor of two. Each PAW file was tested on a few small radicals or free ions, against all-electron X2C in PySCF in the same functional, with the coupling's operator by our own code. Each isotope below has VASP's error in a for the worst test with s-like spin, and for the worst with pure p or d spin, whose a comes from polarisation alone, where there was such a test. Those errors are percentages of the all-electron HSE06 value, and a positive one lies on the side away from zero. With p or d spin, much of r²SCAN's and PBEsol's difference from HSE06 in a is this error in the core's treatment, so b and the atoms' spins compare the functionals more fairly. The field gradients weren't tested in that way. Quadrupole couplings of B, Zn, Ga, Ge and In may be somewhat off. Searching 61 defects again, with three times the random moves, found a lower state at 7 of their 183 stable charges (4%).", "definitions": "Couplings are for H = S·A·I, with the state's whole spin S, and include the sign of the isotope's magnetic moment. The isotropic part a is the contact term. The axial part b is half of the dipolar principal value of largest size, so an axial tensor has a + 2b along its axis and a − b across it. At g = 2, 28.0 MHz splits a line by 1 mT. Vzz is the electric field gradient's principal value of largest size, and η is |Vxx − Vyy|/|Vzz|. In the methods other than HSE06, b and Vzz are from the principal values whose axes lie nearest to HSE06's. An atom's spin is the net spin, in electrons, of all the space that is nearer to it than to any other atom, so a vacancy's is shared among its neighbours. The parts by angular momentum are those within its PAW sphere, which misses much of a diffuse orbital and can take in some of a neighbour's. Places are in Å from the defect's middle. They and the axes are in the Cartesian frame of the primitive cell below. A small v is a vacancy.", "notes": ["In the search this charge was never the lowest, at any Fermi level in the gap, so it would be seen only out of equilibrium, as after light or irradiation.", "The quadrupole coupling of Al may be somewhat too small, through its PAW file."], "structure_in_HSE06": {"in_words": "One Al lies 0.33 Å from a 4-fold site of Si, with 3 N at 1.77 Å. A 3-fold site of N is empty, 2.06 Å from the Al.", "atoms_as_element_x_y_z_spin": ["Al -0.81 0.63 0.00 0.09", "N -2.00 -0.68 0.00 0.02", "N -0.57 1.44 -1.56 0.01", "N -0.57 1.44 1.56 0.01", "Si 2.61 0.13 0.00 0.27", "Si 0.60 -2.57 0.00 0.27"]}, "spin_on_all_atoms_by_element": {"HSE06": {"Al": 0.09, "N": 0.34, "Si": 0.57}, "DD-PBE0": {"Al": 0.09, "N": 0.35, "Si": 0.56}, "r²SCAN": {"Al": 0.08, "N": 0.36, "Si": 0.56}, "PBEsol": {"Al": 0.09, "N": 0.38, "Si": 0.53}}, "isotopes": {"²⁷Al": {"I": "5/2", "γ/2π_MHz/T": 11.103, "Q_barn": 0.1466, "natural_abundance_percent": 100.0, "tests_on_radicals": {"with s-like spin": {"all_electron_a_in_HSE06_MHz": 640, "VASP's_error_percent": {"HSE06": -1, "r²SCAN": -5, "PBEsol": 0}}, "with pure p spin": {"all_electron_a_in_HSE06_MHz": -118, "VASP's_error_percent": {"HSE06": 4, "r²SCAN": 11, "PBEsol": -4}}, "VASP's_error_in_b_in_HSE06_percent": 0}}, "²⁹Si": {"I": "1/2", "γ/2π_MHz/T": -8.465, "natural_abundance_percent": 4.6832, "tests_on_radicals": {"with s-like spin": {"all_electron_a_in_HSE06_MHz": -416, "VASP's_error_percent": {"HSE06": 1, "r²SCAN": -5, "PBEsol": 2}}, "with pure p spin": {"all_electron_a_in_HSE06_MHz": -145, "VASP's_error_percent": {"HSE06": 3, "r²SCAN": -15, "PBEsol": 8}}, "VASP's_error_in_b_in_HSE06_percent": -1}}, "¹⁴N": {"I": "1", "γ/2π_MHz/T": 3.078, "Q_barn": 0.02044, "natural_abundance_percent": 99.632, "tests_on_radicals": {"with s-like spin": {"all_electron_a_in_HSE06_MHz": 127, "VASP's_error_percent": {"HSE06": 2, "r²SCAN": 13, "PBEsol": 5}}, "with pure p spin": {"all_electron_a_in_HSE06_MHz": 26.2, "VASP's_error_percent": {"HSE06": 6, "r²SCAN": 67, "PBEsol": 22}}, "VASP's_error_in_b_in_HSE06_percent": 3}}}, "about_the_shells": "No symmetry was imposed on the runs. The approximate point group has those of the crystal's operations that keep the nearby atoms within 0.07 Å (0.2 Å in a flexible network, if its bonds match), and the main spins and their couplings within 15%, in HSE06 or on a mesh if one was run. Spins and tensors are averaged over it, since the supercell and its k-point often have less symmetry than the defect. Where they split like nuclei by more than that, the group found is too low. A shell is the nuclei of one element that lie about as far from the defect's middle and whose principal values match within about 5% of the largest, by symmetry or by chance. Its values are their mean, and its place, neighbours and axis are those of one of them. Only the defect's own atoms, those with the most spin and the most strongly coupled are given, and none that lies nearly as close to the defect's image in the next cell. The values are for one frozen structure, whose spin can be gathered on fewer atoms than ESR finds. A real centre that hops or tunnels between like distortions shows their average, and one on another of the host's sites may differ.", "approximate_point_group": "Cs", "shells": [{"nucleus": "²⁷Al", "count": 1, "role": "the defect's own", "place_Å": "-0.81 0.63 0.00", "from_the_nearest_atom_with_the_most_spin_Å": 3.46, "neighbours": "3 N at 1.77 Å", "spin_on_each_atom": {"HSE06": 0.089, "DD-PBE0": 0.089, "r²SCAN": 0.082, "PBEsol": 0.085}, "spin_in_its_sphere_in_HSE06": {"s": 0.002, "p": 0.007, "d": 0.004}, "isotropic_a_MHz": {"HSE06": 11.9, "DD-PBE0": 11.6, "r²SCAN": 13.5, "PBEsol": 19.4}, "axial_b_MHz": {"HSE06": 3.99, "DD-PBE0": 3.97, "r²SCAN": 3.72, "PBEsol": 4.05}, "principal_values_in_HSE06_MHz": [19.9, 8.0, 7.9], "axis_of_b_in_HSE06": "0.81 -0.58 0.00", "quadrupole_coupling_eQVzz/h_MHz": {"HSE06": 30.4, "DD-PBE0": 30.4, "r²SCAN": 29.0, "PBEsol": 29.0}, "η_in_HSE06": 0.14}, {"nucleus": "²⁹Si", "count": 2, "role": "the one with the most spin in HSE06", "place_Å": "2.61 0.13 0.00", "neighbours": "3 N at 1.69 Å", "spin_on_each_atom": {"HSE06": 0.267, "DD-PBE0": 0.267, "r²SCAN": 0.264, "PBEsol": 0.247}, "spin_in_its_sphere_in_HSE06": {"s": 0.017, "p": 0.051, "d": 0.014}, "isotropic_a_MHz": {"HSE06": -145, "DD-PBE0": -143, "r²SCAN": -169, "PBEsol": -155}, "axial_b_MHz": {"HSE06": -19.5, "DD-PBE0": -19.4, "r²SCAN": -19.9, "PBEsol": -18.3}, "principal_values_in_HSE06_MHz": [-183, -125, -125], "axis_of_b_in_HSE06": "0.91 0.42 0.00"}, {"nucleus": "¹⁴N", "count": 1, "place_Å": "2.21 -3.06 0.00", "from_the_nearest_atom_with_the_most_spin_Å": 1.69, "neighbours": "3 Si at 1.69 to 1.76 Å", "spin_on_each_atom": {"HSE06": 0.063, "DD-PBE0": 0.063, "r²SCAN": 0.063, "PBEsol": 0.063}, "spin_in_its_sphere_in_HSE06": {"s": 0.006, "p": 0.04}, "isotropic_a_MHz": {"HSE06": 17.4, "DD-PBE0": 17.4, "r²SCAN": 18.9, "PBEsol": 15.7}, "core's_part_of_a_in_HSE06_MHz": -2.83, "axial_b_MHz": {"HSE06": 3.19, "DD-PBE0": 3.2, "r²SCAN": 3.33, "PBEsol": 3.04}, "principal_values_in_HSE06_MHz": [23.8, 14.4, 14.2], "axis_of_b_in_HSE06": "-0.27 0.96 0.00", "quadrupole_coupling_eQVzz/h_MHz": {"HSE06": -2.03, "DD-PBE0": -2.03, "r²SCAN": -1.95, "PBEsol": -1.87}, "η_in_HSE06": 0.17}, {"nucleus": "¹⁴N", "count": 1, "place_Å": "2.21 1.78 0.00", "from_the_nearest_atom_with_the_most_spin_Å": 1.69, "neighbours": "3 Si at 1.69 to 1.77 Å", "spin_on_each_atom": {"HSE06": 0.046, "DD-PBE0": 0.046, "r²SCAN": 0.046, "PBEsol": 0.047}, "spin_in_its_sphere_in_HSE06": {"s": 0.005, "p": 0.029}, "isotropic_a_MHz": {"HSE06": 14.2, "DD-PBE0": 14.2, "r²SCAN": 15.6, "PBEsol": 13.5}, "core's_part_of_a_in_HSE06_MHz": -2.06, "axial_b_MHz": {"HSE06": 2.34, "DD-PBE0": 2.36, "r²SCAN": 2.44, "PBEsol": 2.3}, "principal_values_in_HSE06_MHz": [18.9, 12.0, 11.8], "axis_of_b_in_HSE06": "0.67 0.74 0.00", "quadrupole_coupling_eQVzz/h_MHz": {"HSE06": -2.08, "DD-PBE0": -2.08, "r²SCAN": -1.99, "PBEsol": -1.92}, "η_in_HSE06": 0.25}, {"nucleus": "¹⁴N", "count": 2, "place_Å": "3.27 -0.40 1.46", "from_the_nearest_atom_with_the_most_spin_Å": 1.69, "neighbours": "3 Si at 1.69 to 1.76 Å", "spin_on_each_atom": {"HSE06": 0.031, "DD-PBE0": 0.031, "r²SCAN": 0.031, "PBEsol": 0.031}, "spin_in_its_sphere_in_HSE06": {"s": 0.002, "p": 0.019}, "isotropic_a_MHz": {"HSE06": 6.15, "DD-PBE0": 6.13, "r²SCAN": 7.05, "PBEsol": 4.91}, "core's_part_of_a_in_HSE06_MHz": -1.43, "axial_b_MHz": {"HSE06": 1.68, "DD-PBE0": 1.69, "r²SCAN": 1.76, "PBEsol": 1.61}, "principal_values_in_HSE06_MHz": [9.52, 4.51, 4.42], "axis_of_b_in_HSE06": "0.81 0.28 0.52", "quadrupole_coupling_eQVzz/h_MHz": {"HSE06": -2.24, "DD-PBE0": -2.25, "r²SCAN": -2.17, "PBEsol": -2.08}, "η_in_HSE06": 0.23}, {"nucleus": "¹⁴N", "count": 2, "place_Å": "-0.20 -2.87 1.46", "from_the_nearest_atom_with_the_most_spin_Å": 1.69, "neighbours": "3 Si at 1.69 to 1.76 Å", "spin_on_each_atom": {"HSE06": 0.026, "DD-PBE0": 0.026, "r²SCAN": 0.026, "PBEsol": 0.027}, "spin_in_its_sphere_in_HSE06": {"s": 0.002, "p": 0.017}, "isotropic_a_MHz": {"HSE06": 5.46, "DD-PBE0": 5.43, "r²SCAN": 6.27, "PBEsol": 4.44}, "core's_part_of_a_in_HSE06_MHz": -1.23, "axial_b_MHz": {"HSE06": 1.45, "DD-PBE0": 1.46, "r²SCAN": 1.51, "PBEsol": 1.41}, "principal_values_in_HSE06_MHz": [8.37, 4.04, 3.98], "axis_of_b_in_HSE06": "0.20 0.82 -0.53", "quadrupole_coupling_eQVzz/h_MHz": {"HSE06": -2.28, "DD-PBE0": -2.28, "r²SCAN": -2.2, "PBEsol": -2.12}, "η_in_HSE06": 0.25}, {"nucleus": "²⁹Si", "count": 2, "place_Å": "4.87 -1.13 -1.46", "from_the_nearest_atom_with_the_most_spin_Å": 2.97, "neighbours": "4 N at 1.72 to 1.76 Å", "spin_on_each_atom": {"HSE06": 0.003, "DD-PBE0": 0.003, "r²SCAN": 0.003, "PBEsol": 0.004}, "spin_in_its_sphere_in_HSE06": {"s": 0.001, "p": 0.001, "d": 0.001}, "isotropic_a_MHz": {"HSE06": -6.88, "DD-PBE0": -6.88, "r²SCAN": -7.18, "PBEsol": -8.05}, "axial_b_MHz": {"HSE06": -0.46, "DD-PBE0": -0.46, "r²SCAN": -0.46, "PBEsol": -0.4}, "principal_values_in_HSE06_MHz": [-7.79, -6.49, -6.36], "axis_of_b_in_HSE06": "0.85 -0.52 0.13"}, {"nucleus": "¹⁴N", "count": 1, "place_Å": "-2.01 -0.68 0.00", "from_the_nearest_atom_with_the_most_spin_Å": 3.21, "neighbours": "2 Si at 1.72 Å and 1 Al at 1.77 Å", "spin_on_each_atom": {"HSE06": 0.019, "DD-PBE0": 0.019, "r²SCAN": 0.021, "PBEsol": 0.021}, "spin_in_its_sphere_in_HSE06": {"s": 0.002, "p": 0.011}, "isotropic_a_MHz": {"HSE06": 4.96, "DD-PBE0": 4.97, "r²SCAN": 5.68, "PBEsol": 4.62}, "core's_part_of_a_in_HSE06_MHz": -0.79, "axial_b_MHz": {"HSE06": 0.97, "DD-PBE0": 0.98, "r²SCAN": 1.13, "PBEsol": 0.99}, "principal_values_in_HSE06_MHz": [6.91, 4.01, 3.96], "axis_of_b_in_HSE06": "0.98 -0.20 0.00", "quadrupole_coupling_eQVzz/h_MHz": {"HSE06": -1.6, "DD-PBE0": -1.61, "r²SCAN": -1.53, "PBEsol": -1.48}, "η_in_HSE06": 0.61}], "agreement_between_methods": {"about": "Each is against HSE06. The overlap is 1 − Σ|s − s′|/Σ(|s| + |s′|) over all atoms, and is 1 where their spins are the same. The counts and the mean are over the shells above that have a principal value of 5 MHz or more in HSE06, and the mean is of the changes' sizes, in the principal value whose axis lies nearest to that of HSE06's largest. DD-PBE0 has nearly HSE06's share of exact exchange in this host, so their agreement is little test.", "DD-PBE0": {"overlap_of_the_atoms'_spins": 1.0, "shells_with_the_same_sign_of_a": "8 of 8", "same_strongest_shell": true, "mean_change_in_the_largest_principal_value_percent": 0}, "r²SCAN": {"overlap_of_the_atoms'_spins": 0.99, "shells_with_the_same_sign_of_a": "8 of 8", "same_strongest_shell": true, "mean_change_in_the_largest_principal_value_percent": 9}, "PBEsol": {"overlap_of_the_atoms'_spins": 0.96, "shells_with_the_same_sign_of_a": "8 of 8", "same_strongest_shell": true, "mean_change_in_the_largest_principal_value_percent": 13}}, "host_crystal": {"space_group": "P6_3/m", "primitive_cell_Å": ["0.0000 0.0000 -2.9061", "3.8027 -6.5865 0.0000", "-7.6055 0.0000 0.0000"], "supercell_matrix": [[0, 2, 1], [0, 1, -1], [-4, -1, 0]], "nearest_image_Å": 13.2}, "run_times": ["a rough start in PBEsol or PBEsol+U, an HSE06 relaxation, and the couplings in HSE06 and then in the three other methods, in VASP (167 atoms): 2,897 s on 16 vCPUs (AMD EPYC)."]}